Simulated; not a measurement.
{"formula": "SrHfSb2", "space_group": "R-3m", "property": "Bader charges", "method": {"name": "r²SCAN+rVV10, with Bader's analysis of the density", "program": "our DFT code", "known_error": "In our tests on over 100 crystals, our DFT code's and VASP's mean charges of an element differed by 0.01 e in the median, and by about 0.3 e at most, in perchlorates, where our DFT code's match a calculation with all the electrons."}, "notes": ["A Bader charge is not an oxidation state: in a salt it's usually smaller, and in an alloy it also counts how the atoms share the space.", "Our own script averages the atoms' charges, and gives any maximum of the density on a bond between two like atoms of a non-metal or metalloid to those atoms.", "Electrons between the atoms, as in an electride, count as an atom's unless the density has a maximum there.", "The values leave out spin–orbit coupling."], "values": {"mean_charges_e": {"Sr": 1.37, "Hf": 1.65, "Sb": -1.51}, "mean_basin_volumes_Å3": {"Sr": 20.1, "Hf": 16.5, "Sb": 41.0}}, "structure": {"cell": {"a": 4.268, "c": 22.553}, "sites": [["Sr", "3a", 0, 0, 0], ["Hf", "3b", 0, 0, 0.5], ["Sb", "6c", 0, 0, 0.2375]], "relaxed_in": "r²SCAN+rVV10", "starting_structure": "a calculated one from the Alexandria database"}, "ground_state": {"method": "r²SCAN+rVV10", "program": "our DFT code", "energy_above_hull_meV_per_atom": 0, "magnetic_order": "none"}, "run_times": {"this_property": ["Our DFT code, r²SCAN+rVV10 single point with Bader charges (4 atoms, 2,048 k-points): 27 s on 4 vCPUs (AMD EPYC)."]}}